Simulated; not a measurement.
{"material": "amorphous P₁₀Se₇₇S₁₃", "nominal_atomic_percent": {"P": 10.0, "S": 13.0, "Se": 77.0}, "how_its_cells_were_made": "A learned potential (a NEP) cooled 6 melts of about 100 atoms (starting temperature 1200 K) at 0.7 K/ps, under 0.3 GPa, and another, PET-MAD, annealed them. VASP, in r²SCAN+rVV10 without spin, then relaxed each glass's atoms and volume at 0 K. The melts were cooled under a load, which was chosen to bring six trial glasses near their measured densities. So fast a quench leaves more disorder than a real glass has, and the composition may really crystallise or unmix.", "cell": "Number 3 of 6. One cell's values scatter about the glass's.", "atoms_in_the_cell": {"P": 10, "S": 13, "Se": 77}, "structure": {"method": "A learned potential's quench, last relaxed in r²SCAN+rVV10 by our DFT code.", "cubic_cell_side_angstrom": 14.448, "positions_angstrom": {"P": [[12.27, 9.25, 5.95], [5.46, 7.65, 5.95], [12.97, 6.87, 7.99], [5.61, 3.94, 10.29], [14.26, 4.0, 7.89], [2.53, 5.3, 10.58], [1.53, 11.18, 7.34], [7.57, 13.29, 2.81], [8.91, 6.17, 12.63], [6.43, 4.82, 4.69]], "S": [[1.21, 12.97, 6.47], [12.47, 4.9, 7.24], [13.8, 12.94, 12.51], [5.19, 5.58, 6.3], [6.34, 2.8, 5.2], [8.87, 4.64, 11.4], [7.17, 13.76, 4.88], [3.01, 1.69, 6.27], [1.46, 5.0, 7.56], [6.5, 8.05, 4.35], [4.45, 5.69, 9.81], [8.37, 5.47, 5.45], [5.57, 12.96, 2.09]], "Se": [[4.14, 2.24, 10.48], [3.39, 7.48, 0.43], [14.26, 2.01, 6.75], [11.7, 13.43, 12.21], [3.17, 0.44, 4.42], [8.34, 12.63, 13.92], [1.66, 12.16, 3.13], [2.47, 5.56, 12.94], [8.56, 13.32, 8.3], [10.38, 12.9, 4.95], [9.15, 8.56, 10.09], [12.45, 11.1, 7.25], [3.38, 0.06, 7.74], [0.78, 10.26, 11.69], [9.68, 10.72, 14.19], [7.68, 7.92, 11.85], [0.84, 13.68, 1.52], [6.86, 0.55, 12.68], [5.74, 11.09, 3.26], [13.74, 4.57, 1.5], [5.97, 4.34, 12.52], [13.09, 10.12, 0.48], [5.32, 9.09, 9.39], [12.97, 13.73, 1.91], [12.67, 1.19, 3.23], [4.35, 6.06, 2.09], [9.65, 0.7, 9.34], [2.05, 10.19, 1.92], [2.56, 5.13, 3.24], [10.35, 6.54, 2.36], [4.04, 1.9, 2.83], [3.92, 3.78, 13.55], [1.59, 7.26, 10.03], [8.85, 9.5, 1.55], [9.65, 0.85, 0.81], [7.88, 5.95, 0.24], [11.82, 1.42, 12.62], [9.43, 10.76, 5.03], [5.31, 1.06, 0.02], [5.78, 12.06, 5.43], [2.79, 11.72, 9.31], [11.99, 1.49, 6.86], [14.1, 3.56, 10.16], [11.88, 0.29, 8.93], [14.04, 1.6, 13.19], [7.56, 2.62, 7.09], [11.48, 5.71, 4.19], [3.1, 10.44, 5.79], [3.28, 0.43, 13.49], [2.51, 8.71, 11.71], [2.1, 3.08, 2.16], [3.24, 8.09, 6.06], [12.69, 12.41, 5.34], [11.89, 4.09, 10.68], [8.03, 12.03, 10.16], [0.44, 0.14, 11.51], [5.04, 11.4, 8.9], [13.43, 9.17, 12.81], [14.16, 7.9, 6.33], [5.22, 8.59, 14.22], [9.4, 3.6, 6.03], [8.53, 1.97, 13.48], [9.93, 10.68, 10.65], [4.75, 12.0, 12.15], [8.09, 1.1, 2.56], [10.48, 9.67, 3.24], [9.41, 4.54, 1.32], [5.27, 0.78, 9.0], [13.77, 5.75, 3.58], [6.72, 8.55, 7.63], [12.11, 2.92, 1.7], [0.02, 8.99, 2.0], [11.02, 7.91, 7.37], [12.01, 6.44, 11.04], [3.19, 12.55, 13.84], [6.65, 11.07, 13.11], [11.06, 6.71, 13.18]]}}, "density": {"method": "The volume that VASP's r²SCAN+rVV10 gave after the learned potential's quench.", "known_error": "It was about 4% under the measured density in 32 chalcogenide glasses and films.", "g_per_cm3": 3.75}, "thermal_conductivity": {"method": "Calculated by the harmonic theory of Allen and Feldman, in r²SCAN+rVV10 without spin, by our plane-wave PAW DFT code. That relaxed the cell's atoms again at its volume, to 0.003 eV/Å, and found its force constants by perturbation theory, at 300 eV and Γ. They were interpolated to 4×4×4 wavevectors. The long-ranged forces of the Born charges are left out in this cell, where the filled and empty levels at that k-point, which may be a defect's, lie within 0.5 eV, and the levels there are smeared by 0.05 eV. A mode's diffusivity sums its couplings to the others by the heat flux, and we gave that sum's delta function a Gaussian's standard deviation of 0.4 meV, which is four spacings of the lower half of the modes. The modes have Bose–Einstein statistics, and the structure is frozen at every temperature. Anharmonicity, the long free paths of sound waves, any electrons' heat and a film's interfaces are left out.", "known_error": "It usually reads low, and it failed its check on changes. For about 35 chalcogenide glasses and films at room temperature, it gave a median of about 0.75 of the measured value, and 0.6 to 1.15 for eight in ten. Most bulk selenides read about 0.7, as did Ge₂Sb₂Te₅, the best-measured film, while one laboratory's films and two Te-rich glasses mostly read high. It followed the changes among bulk Ge–Ga–Se glasses, but among like tellurides it did worse than assuming none. Other temperatures are unchecked, and many such glasses soften or crystallise below 600 K.", "at_300_k_w_per_m_k": 0.129, "along_x_y_and_z_at_300_k_w_per_m_k": [0.114, 0.156, 0.117], "by_temperature_w_per_m_k": {"100 K": 0.12, "150 K": 0.125, "200 K": 0.127, "250 K": 0.128, "300 K": 0.129, "400 K": 0.13, "500 K": 0.13, "600 K": 0.13}}, "run_times": ["r²SCAN+rVV10 relaxation, perturbation theory and Allen–Feldman sums in our DFT code (100 atoms): 912 s on 16 vCPUs (AMD EPYC)."]}